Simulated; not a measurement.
{"formula": "Ca2Ru5B4", "space_group": "Fmmm", "property": "Bader charges", "method": {"name": "r²SCAN, with Bader's analysis of the density", "program": "our DFT code", "known_error": "In our tests on over 100 crystals, our DFT code's and VASP's mean charges of an element differed by 0.01 e in the median, and by about 0.3 e at most, in perchlorates, where our DFT code's match a calculation with all the electrons."}, "notes": ["Sites are numbered by element in the order of the structure's list, and are given only where an element's atoms differ by 0.05 e or more.", "A Bader charge is not an oxidation state: in a salt it's usually smaller, and in an alloy it also counts how the atoms share the space.", "Our own script averages the atoms' charges, and gives any maximum of the density on a bond between two like atoms of a non-metal or metalloid to those atoms.", "Electrons between the atoms, as in an electride, count as an atom's unless the density has a maximum there.", "The remaining notes are on the crystal's structure and ground state.", "r²SCAN can give a metal moments that are too large, or that the real one lacks, and can choose the wrong order."], "caution": "The crystal's structure or ground state is in some doubt; see the notes after the results.", "structure": {"cell": {"a": 5.452, "b": 9.917, "c": 11.237}, "sites": [["Ca", "8i", 0, 0, 0.3547], ["Ru", "4a", 0, 0, 0], ["Ru", "8e", 0.25, 0.25, 0], ["Ru", "8f", 0.25, 0.25, 0.25], ["B", "16m", 0, 0.1607, 0.1331]], "relaxed_in": "r²SCAN", "starting_structure": "a calculated one, made by putting other elements into a structure from the Materials Project or the Crystallography Open Database and relaxing it with the learned potential PET-OMat"}, "values": {"mean_charges_e": {"Ca": 1.4, "Ru": -0.31, "B": -0.31}, "charges_of_unlike_sites_e": {"Ru1": -0.45, "Ru2": -0.15, "Ru3": -0.4}, "mean_basin_volumes_Å3": {"Ca": 12.8, "Ru": 17.5, "B": 9.6}}, "ground_state": {"method": "r²SCAN", "program": "our DFT code", "energy_above_hull_meV_per_atom": 34, "magnetic_order": "antiferromagnetic"}, "notes_on_the_results": {"notes": ["The remaining notes are on the crystal's structure and ground state.", "The ground state leaves out spin–orbit coupling, which is strong on Ru, and can change or remove the moments, and with them the order and any gap."]}, "run_times": {"this_property": ["Our DFT code, r²SCAN single point with Bader charges (22 atoms, 300 k-points, spin-polarised): 65 s on 16 vCPUs (AMD EPYC)."]}}